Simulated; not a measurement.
{"formula": "Ca2AgBiS4", "space_group": "Fmm2", "property": "point defect", "of": {"defect": "Ag on Ca's site"}, "method": {"name": "HSE06 supercell at one k-point, with the atoms held where r²SCAN left them after a search in PBEsol, and corrected for its size", "program": "VASP 6.6.1, with our DFT code for the band gap and the permittivities, and pydefect 0.10.1 for the correction", "known_error": "This sort of defect wasn't checked systematically, but donors' levels deeper than 0.1 eV were 0.3 eV from measured ones on average, and anion vacancies' 0.5 eV; it binds localised holes less deeply than our study in r²SCAN, by up to 2 eV in the widest gaps."}, "notes": ["Charges from +3 to −3 were calculated, in a supercell of 48 atoms whose images lie 10.6 Å apart. There, at one mean-value k-point, away from Γ, VASP relaxed 25 defect structures with PBEsol, and then, with r²SCAN, the best at each charge that the defect held. A relaxation stops, often at its first step in the second functional, once it is predicted to gain under 4 meV more in the first or 8 meV in the second, and that gain is counted. One that runs out of steps may have up to 50 meV left. The size correction (after Kumagai and Oba) uses a static permittivity of 26 to 71 by axis.", "Only the nearest neighbours are listed, so longer bonds may be left out.", "A shallow level's depth isn't the hybrid's own, since the model takes its mass and permittivity from the study in r²SCAN.", "The remaining notes are on the crystal's structure and ground state.", "The ground state's two gaps alone don't show whether spin–orbit coupling has inverted the bands.", "r²SCAN puts Cu's and Ag's filled d levels too high, so such a compound's gap is typically 0.6 to 1.1 eV too narrow, and can close.", "With spin–orbit coupling a gap in r²SCAN is usually too narrow, unless the bands are inverted, so it needn't be nearer the real one than the gap without."], "caution": "Some of these results are doubtful; see the notes after them.", "values": {"host_band_gap_eV": 1.31, "stable_charges": [0, -1], "further_charges_may_be_stable": true, "transition_levels": [{"charges": "0/-1", "above_valence_band_eV": 0.0, "below_conduction_band_eV": 1.31, "kind": "shallow acceptor"}]}, "structure": {"cell": {"a": 8.003, "b": 11.466, "c": 8.03}, "sites": [["Ag", "4a", 0, 0, 0], ["Ca", "8b", 0.25, 0.25, 0.2178], ["Bi", "4a", 0, 0, 0.4846], ["S", "8c", 0, 0.2459, 0.4687], ["S", "8d", 0.2394, 0, 0.7117]], "relaxed_in": "r²SCAN", "starting_structure": "a calculated one from the Alexandria database"}, "ground_state": {"method": "r²SCAN", "program": "our DFT code", "energy_above_hull_meV_per_atom": 13, "magnetic_order": "none"}, "notes_on_the_results": {"notes": ["VASP then ran HSE06 on three of the defect's structures and on the perfect cell, with the atoms held. Those are the states that were stable in r²SCAN or might become so, with any other spin that lay lowest in PBEsol but that neither of the two could hold, and the hybrid hasn't tested any other charge. The valence-band top is the perfect cell's highest level, moved by r²SCAN's step from its k-point to the true top, and the gap of 1.3 eV is HSE06's by our DFT code. These values leave out spin–orbit coupling, which narrows the ground state's gap by 0.68 eV.", "As the Fermi level rises through the gap, the defect's charge goes from 0 to −1. (0/−1) is shallow: no deeper state of its hole was found, and a hydrogen-like model with a calculated band mass of 0.57 free-electron masses binds it by under 0.01 eV. No positive state was found to be stable in the gap (but no starting structure put a second hole into the first one's distortion).", "Counting from the valence-band top, the study from r²SCAN's energies, in the same gap, has (0/−1) at 0.19 eV. That study's energy at a charge of 0 isn't plain r²SCAN's, whose self-interaction tends to spread a carrier. The trapped hole's energy is taken from its orbital, as calculated in the same structure without that carrier.", "At a charge of −1, it has 6 S at 2.66 to 3.21 Å, where Ca had 6 S at 2.83 to 2.87 Å, and lies 0.4 Å off the site.", "At a charge of +3 at least one starting structure didn't settle, or rearranged the whole cell, and is left out. Where Ag has a partly filled d or f shell, its levels are less sure, since its structures and spins come from semilocal functionals, and a hybrid too can misplace such a shell."]}, "run_times": {"this_property": ["Our DFT code, r²SCAN single point (8 atoms, 4×4×4 k-mesh): 14 s on 4 vCPUs (AMD EPYC).", "Our DFT code, HSE06 single point with band energies (8 atoms, 75 k-points, bands at 7 k-points): 79 s on 16 vCPUs (AMD EPYC).", "Our DFT code, HSE06 single point (8 atoms, 75 k-points): 37 s on 16 vCPUs (AMD EPYC).", "Our DFT code, r²SCAN single point with band energies (8 atoms, 5×5×5 k-mesh, bands at 4 k-points): 10 s on 4 vCPUs (AMD EPYC).", "Our DFT code, r²SCAN DFPT Γ-point phonons, permittivity and Born charges with their ground state (8 atoms, 128 k-points, 9×9×9 k-mesh for the density and further k-points of its own for the field's response): 2.1 min on 16 vCPUs (AMD EPYC).", "Our DFT code, r²SCAN DFPT Γ-point phonons with their ground state (8 atoms, 432 k-points): 50 s on 16 vCPUs (AMD EPYC).", "pydefect, finite-size charge corrections, 36 runs: 2 to 4 s each on 4 vCPUs, summing to 90 s.", "Its runs, timed or not, include those on the perfect crystal, and the semilocal search for the defect's structures."]}}